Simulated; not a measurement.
{"reaction": "SiMe3Cl → SiMe2Cl + Me", "what": "Loss of Me from chlorotrimethylsilane as a radical, in the gas", "ligands": {"Me": "methyl"}, "about": "Each species is calculated as one uncharged molecule in vacuum, in its lowest form found, whatever its form in a real solid, liquid or vapour. Molecules are chosen to fill series, and some have never been made.", "series": ["Loss of Me from MMe3Cl as a radical, in the gas", "Loss of X from SiClX3 as a radical, in the gas", "Loss of Me from SiMe3Z as a radical, in the gas", "Loss of Me from SiMeₙCl₄₋ₙ as a radical, in the gas"], "method": {"program": "The DFT code, in Gaussian basis sets, with all electrons and scalar relativity (X2C).", "structures": "Shapes, conformers and spins were searched with the learned potential OrbMol-v2. The lowest few of each spin were then relaxed in PBE0-D3(BJ), which also gave the harmonic vibrations. That used x2c-TZVPPall on C and H, and the energies' basis on other atoms.", "energies": "Single points on those structures, each with a search for lower electronic states, in x2c-TZVPPall (quadruple zeta from K on) with added diffuse functions, and with no counterpoise correction. Open shells are unrestricted, and so is a singlet where that lowers it. Each species has the spin that is lowest in ωB97M-V, which is the main method. ωB97M(2) is a double hybrid.", "CCSD(T)": "On restricted Hartree–Fock orbitals, in x2c-TZVPPall, plus MP2's change on going to x2c-QZVPPall with added diffuse functions. Hf to Hg instead have cc-pwCVTZ-PP and cc-pwCVQZ-PP, with core potentials. The valence is correlated, with any shells just under it, and the rest is frozen. It isn't extrapolated to a complete basis.", "thermal_terms": "An ideal gas at 1 bar, of rigid rotors with PBE0-D3(BJ)'s unscaled harmonic vibrations. The entropy of modes under about 100 cm⁻¹ is damped by Grimme's formula. Only one conformer counts, so entropies and free energies of floppy molecules are rough. All the methods share these terms, and the spin–orbit shift.", "charges_and_bond_orders": "Intrinsic charges and spin populations come from the DFT code's own form of intrinsic atomic orbitals, and bond orders are Wiberg–Mayer indices in similar orbitals.", "spin_orbit_coupling": "Only degenerate radicals' first-order lowering is counted, from their PBE0 orbitals, or for a free atom from the DFT code's built-in PBE atom."}, "check_against_measurements": "On 36 measured main-group bond enthalpies (nearly all to H, halogens or alkyls, and none of them to Ga or In), ωB97M-V is off by a mean of 10 kJ/mol (3.1%), and passes the marks that were set beforehand. Its changes between like molecules are 18% off, and 40 of the 40 clear ones have the right sign. The other methods' mean errors are PBE0-D3(BJ) 4.7% on 39, r²SCAN-D4 5.4% on 39, ωB97M(2) 3.3%, CCSD(T) 3.3% on 38. Cases that the two ωB97M functionals were probably fitted to don't count for those.", "check_of_the_search": "Of 139 random reactions that were searched again, with 2.5 times the effort and other random starts, 0 of 263 species and 2 of 32 saddles came out over 4 kJ/mol lower. The largest fall in a barrier was 41 kJ/mol (13%). The reaction enthalpies moved by a mean of 0.1 kJ/mol (0.04%). That leaves out 1 whose repeat hadn't ended.", "products_less_reactants": {"enthalpy_at_298_K_kJ_per_mol": {"ωB97M-V": 397.7, "PBE0-D3(BJ)": 375.2, "r²SCAN-D4": 358.8, "ωB97M(2)": 396.3, "CCSD(T)": 387.4}, "agreement": "The 5 values agree on its sign. They span 39 kJ/mol, or 10% of ωB97M-V's.", "its_parts_kJ_per_mol": {"ωB97M-V electronic energy": 412.9, "spin–orbit shift": 0.0, "PBE0-D3(BJ) zero-point energy": -20.6, "heating to 298 K": 5.3}, "PBE0-D3(BJ)_entropy_at_298_K_J_per_mol_K": 173, "ωB97M-V_Gibbs_energy_at_1_bar_kJ_per_mol": {"298 K": 346, "500 K": 311, "700 K": 276}, "D3(BJ)_dispersion's_part_of_PBE0's_value_kJ_per_mol": 7.7}, "the_broken_bond_in_PBE0-D3(BJ)": {"ligand": "Me", "distances_Å": {"Si–C": 1.862}, "bond_order": 0.89, "relaxed_force_constant_N_per_m": 295, "ligand's_intrinsic_charge_e": -0.28, "ligand's_Bader_charge_e": -0.69, "electronic_energy_to_part_the_unrelaxed_fragments_kJ_per_mol": 425, "their_relaxation_afterwards_kJ_per_mol": {"the rest": -1, "the ligand": -35}}, "ceilings_on_the_rate": {"method": "A rough ceiling, as no path was searched: the equilibrium constant, times the rate at which the two products would rejoin if every collision of hard spheres 5 Å across did so, and at most kT/h. A barrier to rejoining, a change of spin or the need to line up makes the real rate lower, perhaps by powers of ten. It's the forward rate alone, in the high-pressure limit, so a small molecule at a reactor's pressure can be far slower, and a surface far faster. The rates aren't checked against measurements, and an error of 10 kJ/mol changes one 8-fold at 300 °C. The methods share their entropies, whose error can be tenfold too, and isn't in the spread.", "200 °C": {"log10_of_the_rate_per_s": {"ωB97M-V": -24.8, "PBE0-D3(BJ)": -22.3, "r²SCAN-D4": -20.5, "ωB97M(2)": -24.6, "CCSD(T)": -23.7}, "spread_across_methods_in_powers_of_ten": 4.3, "in_ωB97M-V": {"set_by": "the products' parting", "ΔH_kJ_per_mol": 398, "log10_of_the_prefactor_of_exp(−ΔH/RT)_per_s": 19.1}}, "300 °C": {"log10_of_the_rate_per_s": {"ωB97M-V": -17.2, "PBE0-D3(BJ)": -15.1, "r²SCAN-D4": -13.6, "ωB97M(2)": -17.0, "CCSD(T)": -16.2}, "spread_across_methods_in_powers_of_ten": 3.5, "in_ωB97M-V": {"set_by": "the products' parting", "ΔH_kJ_per_mol": 398, "log10_of_the_prefactor_of_exp(−ΔH/RT)_per_s": 19.1}}, "400 °C": {"log10_of_the_rate_per_s": {"ωB97M-V": -11.8, "PBE0-D3(BJ)": -10.1, "r²SCAN-D4": -8.8, "ωB97M(2)": -11.7, "CCSD(T)": -11.0}, "spread_across_methods_in_powers_of_ten": 3.0, "in_ωB97M-V": {"set_by": "the products' parting", "ΔH_kJ_per_mol": 397, "log10_of_the_prefactor_of_exp(−ΔH/RT)_per_s": 19.0}}}, "species": [{"species": "SiMe3Cl", "name": "chlorotrimethylsilane", "formula": "C3H9ClSi", "spin": "singlet", "starts_relaxed": {"by the learned potential": 16, "by DFT, until clearly higher": 1}, "in_PBE0-D3(BJ)": {"bonds_to_the_centre": [{"ligand": "Me", "count": 3, "distances_Å": {"Si–C": 1.862}, "bond_order": 0.89, "relaxed_force_constant_N_per_m": 295, "ligand's_intrinsic_charge_e": -0.28}, {"ligand": "Cl", "count": 1, "distances_Å": {"Si–Cl": 2.082}, "bond_order": 0.85, "relaxed_force_constant_N_per_m": 248, "ligand's_intrinsic_charge_e": -0.37}], "angles_degrees": {"C–Si–C": [112], "C–Si–Cl": [107]}, "centre's_charge_e": {"intrinsic": 1.21, "Bader": 2.86}, "dipole_moment_D": 2.26, "highest_filled_level_eV": -8.34, "orbital_gap_eV": 8.03, "zero_point_energy_kJ_per_mol": 295.1, "entropy_at_298_K_J_per_mol_K": 362, "strongest_harmonic_infrared_bands_[cm⁻¹,km/mol]": [[482, 52], [641, 30], [770, 38], [866, 319], [1277, 99]], "atoms_Å": "Si 0.000 0.000 0.000; C 1.773 -0.125 0.554; H 2.286 0.829 0.408; H 1.833 -0.386 1.612; H 2.305 -0.889 -0.016; C -0.949 1.240 1.014; H -0.528 2.240 0.884; H -1.997 1.269 0.712; H -0.908 0.988 2.075; C -0.125 0.365 -1.821; H -1.167 0.388 -2.143; H 0.324 1.336 -2.047; H 0.395 -0.395 -2.407; Cl -0.879 -1.860 0.319"}}, {"species": "SiMe2Cl", "name": "chlorodimethylsilicon", "formula": "C2H6ClSi", "spin": "doublet", "⟨S²⟩_in_ωB97M-V": 0.751, "starts_relaxed": {"by the learned potential": 16, "by DFT, until clearly higher": 1}, "in_PBE0-D3(BJ)": {"bonds_to_the_centre": [{"ligand": "Me", "count": 2, "distances_Å": {"Si–C": 1.869}, "bond_order": 0.93, "relaxed_force_constant_N_per_m": 277, "ligand's_intrinsic_charge_e": -0.26}, {"ligand": "Cl", "count": 1, "distances_Å": {"Si–Cl": 2.076}, "bond_order": 0.93, "relaxed_force_constant_N_per_m": 251, "ligand's_intrinsic_charge_e": -0.34}], "angles_degrees": {"C–Si–C": [112], "C–Si–Cl": [108]}, "centre's_charge_e": {"intrinsic": 0.86, "Bader": 2.11}, "centre's_intrinsic_spin_population": 0.83, "dipole_moment_D": 2.15, "highest_filled_level_eV": -5.8, "orbital_gap_eV": 3.69, "zero_point_energy_kJ_per_mol": 196.4, "entropy_at_298_K_J_per_mol_K": 341, "strongest_harmonic_infrared_bands_[cm⁻¹,km/mol]": [[494, 58], [662, 34], [781, 53], [809, 47], [860, 60]], "atoms_Å": "Si 0.000 0.000 0.000; C -0.515 -0.167 1.789; H -1.359 -0.849 1.891; H 0.315 -0.549 2.386; H -0.809 0.809 2.184; C 1.416 1.200 -0.220; H 1.132 2.185 0.164; H 1.682 1.304 -1.272; H 2.293 0.852 0.329; Cl -1.626 0.717 -1.073"}}, {"species": "Me", "name": "methyl radical", "formula": "CH3", "smiles": "[CH3]", "spin": "doublet", "⟨S²⟩_in_ωB97M-V": 0.753}], "run_times": ["search over shapes, conformers and spins, with the learned potential OrbMol-v2, 3 runs (4 to 14 atoms): 14 to 27 s each on 4 vCPUs (AMD EPYC).", "PBE0-D3(BJ) relaxations and vibrations, in the DFT code, 3 runs (4 to 14 atoms): 14 to 34 s each on 4 vCPUs (AMD EPYC, Intel Xeon).", "single points in four functionals, with PBE0's charges and bond orders, in the DFT code, 3 runs (4 to 14 atoms): 15 to 51 s each on 4 vCPUs (AMD EPYC).", "CCSD(T) in a triple-zeta basis, and MP2 in a quadruple-zeta one, in the DFT code (14 atoms): 26 s on 16 vCPUs (AMD EPYC).", "CCSD(T) in a triple-zeta basis, and MP2 in a quadruple-zeta one, in the DFT code (10 atoms): 68 s on 8 vCPUs (AMD EPYC).", "CCSD(T) in a triple-zeta basis, and MP2 in a quadruple-zeta one, in the DFT code (4 atoms): 4 s on 4 vCPUs (AMD EPYC).", "PBE0-D3(BJ) single points of the two unrelaxed fragments, in the DFT code (10 atoms): 3 s on 4 vCPUs (AMD EPYC)."]}